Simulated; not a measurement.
{"series": "on α-cristobalite SiO₂(101) with 4.9 single silanols per nm²: first MEt₃ binds at O–H and loses Et as C₂H₆; and in this step the radical OH replaces the grafted group's Et, which leaves as a radical", "what_changes": "the central atom M", "about": "These values are gathered from the members' own records, and the series may have further members that aren't given here. A pair of members is compared in the methods that have both. The methods disagree on it if two put it in opposite orders, each by more than any stated margin, and it's otherwise too close to tell if one is within that margin. Signs are counted likewise. A percentage is null where the mean size is within the margin. Agreement between methods doesn't show that they're right.", "quantities": [{"quantity": "the adsorption energy, in eV", "methods_and_checks": ["Plane-wave PAW DFT on slabs in the DFT code, with no zero-point terms. A learned potential proposed the structures, r²SCAN+rVV10 converged them, and any other method is a single point on those. This sort of step hasn't been checked against measurements. Where 17 of our saddles' energies from the gas were set against experiments, mostly for small molecules on silicon and metals, r²SCAN+rVV10 was off by 0.38 eV on average (70% of their mean size), and too low in 16. On the same structures the error was 0.30 eV (55%) in rev-vdW-DF2, 0.28 eV (51%) in RPBE. RPBE has no dispersion term, so can put a state that dispersion binds, as it does a large adsorbed molecule, far too high. The methods' agreement is therefore also counted without it. A value “on a cluster” is a hybrid's on the slab, corrected to the named method on a cluster that is cut from it, and so isn't independent of that hybrid's."], "members": [{"member": "Al", "note": "Its own record lists a doubt. In its adsorbed state the surface is already a radical, so the gas has begun to react.", "r²SCAN+rVV10": -2.79, "CCSD(T) on a cluster": -2.46, "HSE06-D3(BJ)": -2.61, "rev-vdW-DF2": -2.88, "RPBE": -2.63, "ωB97M-V": -2.44}, {"member": "Ga", "note": "Its own record lists a doubt. In its adsorbed state the surface is already a radical, so the gas has begun to react.", "r²SCAN+rVV10": -2.28, "CCSD(T) on a cluster": -1.98, "HSE06-D3(BJ)": -2.11, "rev-vdW-DF2": -2.33, "RPBE": -2.12, "ωB97M-V": -1.96}], "agreement": {"margin": 0.03, "all methods but CCSD(T) on a cluster and RPBE": {"on_each_member's_sign": {"agree": 2, "disagree": 0}, "on_each_pair's_order": {"agree": 1, "disagree": 0}}, "all methods": {"on_each_member's_sign": {"agree": 2, "disagree": 0}, "on_each_pair's_order": {"agree": 1, "disagree": 0}}, "HSE06-D3(BJ) against r²SCAN+rVV10": {"on_each_member's_sign": {"agree": 2, "disagree": 0}, "on_each_pair's_order": {"agree": 1, "disagree": 0}, "mean_difference": 0.175, "mean_absolute_difference_as_percent_of_the_mean_size": 6.9, "mean_absolute_difference_in_changes_between_members_as_percent_of_their_mean_size": 2.0}, "rev-vdW-DF2 against r²SCAN+rVV10": {"on_each_member's_sign": {"agree": 2, "disagree": 0}, "on_each_pair's_order": {"agree": 1, "disagree": 0}, "mean_difference": -0.07, "mean_absolute_difference_as_percent_of_the_mean_size": 2.8, "mean_absolute_difference_in_changes_between_members_as_percent_of_their_mean_size": 7.8}, "ωB97M-V against r²SCAN+rVV10": {"on_each_member's_sign": {"agree": 2, "disagree": 0}, "on_each_pair's_order": {"agree": 1, "disagree": 0}, "mean_difference": 0.335, "mean_absolute_difference_as_percent_of_the_mean_size": 13.2, "mean_absolute_difference_in_changes_between_members_as_percent_of_their_mean_size": 5.9}, "CCSD(T) on a cluster against r²SCAN+rVV10": {"on_each_member's_sign": {"agree": 2, "disagree": 0}, "on_each_pair's_order": {"agree": 1, "disagree": 0}, "mean_difference": 0.315, "mean_absolute_difference_as_percent_of_the_mean_size": 12.4, "mean_absolute_difference_in_changes_between_members_as_percent_of_their_mean_size": 5.9}, "RPBE against r²SCAN+rVV10": {"on_each_member's_sign": {"agree": 2, "disagree": 0}, "on_each_pair's_order": {"agree": 1, "disagree": 0}, "mean_difference": 0.16, "mean_absolute_difference_as_percent_of_the_mean_size": 6.3, "mean_absolute_difference_in_changes_between_members_as_percent_of_their_mean_size": 0.0}}}, {"quantity": "the reaction energy, in eV", "methods_and_checks": ["Plane-wave PAW DFT on slabs in the DFT code, with no zero-point terms. A learned potential proposed the structures, r²SCAN+rVV10 converged them, and any other method is a single point on those. This sort of step hasn't been checked against measurements. Where 17 of our saddles' energies from the gas were set against experiments, mostly for small molecules on silicon and metals, r²SCAN+rVV10 was off by 0.38 eV on average (70% of their mean size), and too low in 16. On the same structures the error was 0.30 eV (55%) in rev-vdW-DF2, 0.28 eV (51%) in RPBE. RPBE has no dispersion term, so can put a state that dispersion binds, as it does a large adsorbed molecule, far too high. The methods' agreement is therefore also counted without it. A value “on a cluster” is a hybrid's on the slab, corrected to the named method on a cluster that is cut from it, and so isn't independent of that hybrid's."], "members": [{"member": "Al", "note": "Its own record lists a doubt.", "r²SCAN+rVV10": -2.77, "HSE06-D3(BJ)": -2.58, "rev-vdW-DF2": -2.75, "RPBE": -2.77, "ωB97M-V": -2.58}, {"member": "Ga", "note": "Its own record lists a doubt.", "r²SCAN+rVV10": -1.98, "HSE06-D3(BJ)": -1.82, "rev-vdW-DF2": -1.94, "RPBE": -2.1, "ωB97M-V": -1.78}], "agreement": {"margin": 0.03, "all methods but RPBE": {"on_each_member's_sign": {"agree": 2, "disagree": 0}, "on_each_pair's_order": {"agree": 1, "disagree": 0}}, "all methods": {"on_each_member's_sign": {"agree": 2, "disagree": 0}, "on_each_pair's_order": {"agree": 1, "disagree": 0}}, "HSE06-D3(BJ) against r²SCAN+rVV10": {"on_each_member's_sign": {"agree": 2, "disagree": 0}, "on_each_pair's_order": {"agree": 1, "disagree": 0}, "mean_difference": 0.175, "mean_absolute_difference_as_percent_of_the_mean_size": 7.4, "mean_absolute_difference_in_changes_between_members_as_percent_of_their_mean_size": 3.8}, "rev-vdW-DF2 against r²SCAN+rVV10": {"on_each_member's_sign": {"agree": 2, "disagree": 0}, "on_each_pair's_order": {"agree": 1, "disagree": 0}, "mean_difference": 0.03, "mean_absolute_difference_as_percent_of_the_mean_size": 1.3, "mean_absolute_difference_in_changes_between_members_as_percent_of_their_mean_size": 2.5}, "ωB97M-V against r²SCAN+rVV10": {"on_each_member's_sign": {"agree": 2, "disagree": 0}, "on_each_pair's_order": {"agree": 1, "disagree": 0}, "mean_difference": 0.195, "mean_absolute_difference_as_percent_of_the_mean_size": 8.2, "mean_absolute_difference_in_changes_between_members_as_percent_of_their_mean_size": 1.3}, "RPBE against r²SCAN+rVV10": {"on_each_member's_sign": {"agree": 2, "disagree": 0}, "on_each_pair's_order": {"agree": 1, "disagree": 0}, "mean_difference": -0.06, "mean_absolute_difference_as_percent_of_the_mean_size": 2.5, "mean_absolute_difference_in_changes_between_members_as_percent_of_their_mean_size": 15.2}}}]}